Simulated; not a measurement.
{"formula": "Ti3C2N", "space_group": "Immm", "property": "surface energy and work function", "of": {"face": "(0 0 1)", "termination": "half a plane of TiN, with TiC at 1.52 Å beneath it as cut"}, "method": {"name": "r²SCAN on a slab", "program": "dft", "known_error": "In our r²SCAN tests, work functions were 0.2 eV too low on average and up to 0.7 (37 faces of 16 crystals), and five elements' mean surface energies within 21% of measurement; compounds' are untested."}, "notes": ["The surface stress is rough: in our test on one face of a metal, it went from 0.8 to 1.9 N/m with the mesh and the thickness.", "The cut leaves half of one plane on each side, and a face that ends in a whole plane can have very different values.", "The cut breaks 53.7 Ti–Ti (3.03 to 3.05 Å), 15.4 Ti–C (2.15 Å) and 15.4 Ti–N (2.15 Å) bonds per nm², for the two new faces together.", "The slab is bare and stoichiometric. A learned potential (PET-OMat) chose its cut and starting positions, from which r²SCAN relaxed it. A reconstruction may have been missed, and no other thickness was tried."], "values": {"surface_energy_J_per_m2": 2.45, "work_function_eV": 2.99, "tensile_surface_stress_averaged_over_directions_N_per_m": 0.7, "outer_atoms_move_out_from_slab_middle_A": {"Ti": -0.22, "N": -0.13}}, "structure": {"cell": {"a": 3.035, "b": 4.291, "c": 9.117}, "sites": [["Ti", "2a", 0, 0, 0], ["Ti", "4i", 0, 0, 0.3326], ["C", "4j", 0.5, 0, 0.1672], ["N", "2d", 0.5, 0, 0.5]], "relaxed_in": "r²SCAN", "starting_structure": "a calculated one from the Alexandria database", "slab": {"atoms": 36, "thickness_A": 13.7, "surface_cell": {"a": 4.29, "b": 6.07, "gamma": 90.0}}}, "ground_state": {"method": "r²SCAN", "program": "dft", "energy_above_hull_meV_per_atom": 0, "magnetic_order": "none"}, "run_times": {"this_property": ["The learned potential PET-OMat, first guess at the structure, which DFT may not use (6 atoms): 13 s on 4 vCPUs (AMD EPYC).", "The learned potential PET-OMat, screening and relaxations of candidate slabs, 3 runs (at most 112 atoms): from 37 s (1 face) to 2.6 min (14 faces) on 16 vCPUs (AMD EPYC), summing to 3.9 min.", "r²SCAN relaxation in a fixed cell, 3 runs (cell with vacuum, 5 steps): from 23 s (30 atoms, 48 k-points) to 28 s (30 atoms, 81 k-points) on 16 vCPUs (AMD EPYC), summing to 79 s.", "r²SCAN single point, 5 runs: from 13 s (6 atoms, 3,887 k-points) to 35 s (30 atoms, 169 k-points, cell with vacuum) on 16 vCPUs (AMD EPYC), summing to 2.1 min.", "r²SCAN single point (6 atoms, 3,348 k-points): 53 s on 4 vCPUs (AMD EPYC).", "Together these used 2.0 vCPU-hours.", "These runs were for 3 cuts of its faces together."]}}